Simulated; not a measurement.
{"series": "Al on the In site of amorphous In₃GaZn₂O₈ in a stack of amorphous Al₂O₃ on amorphous In₃GaZn₂O₈, by its depth at interface 1, amorphous In₃GaZn₂O₈ under amorphous Al₂O₃", "what_changes": "its depth, and with it the local bonds and strain, and the potential of any built-in field, which in a glass is an accident of this small cell", "about": "These values are gathered from the members' own records, and the series may have further members that aren't given here. A pair of members is compared in the methods that have both. The methods disagree on it if two put it in opposite orders, each by more than any stated margin, and it's otherwise too close to tell if one is within that margin. Signs are counted likewise. A percentage is null where the mean size is within the margin. Agreement between methods doesn't show that they're right.", "quantities": [{"quantity": "the formation energy of charge 0, in eV, with atoms exchanged with their elements", "methods_and_checks": ["Plane-wave PAW DFT, with waves that fade out about a cutoff of 510 eV and end at 561, the one k-point (¼, ¼, ¼) and 0.01 eV of Gaussian smearing. The meta-GGA r²SCAN and the screened hybrid HSE06 each relaxed all the atoms, at a fixed lattice. Each cell is a periodic stack of 200 to 350 atoms or so, and a charge's images are corrected for in a model of layered dielectrics. Each charge has the lowest form that a search found near that site with the charge kept at the defect. Where a level lies outside the stack's gap, one of its charges is only metastable, and may lie several eV over a form that gives its carrier to the bands. A layer's band edges are calculated apart, in the same functional on a k-mesh, and lined up by the potential at its inner atoms. They are the bulk material's, and lack a thin layer's confinement, though a monolayer's are those of the lone sheet. A crystal's have r²SCAN's shift from spin–orbit coupling, which nothing else has, and a glass's lie in the tails of its bands. Against 10 measured levels of dangling bonds at Si and SiC under SiO₂, HSE06 was 0.58 eV off on average (28% of the gap). That failed our check, as it did no better between like cases than predicting no change. On Si its +1/0 levels were on average 0.31 eV too low (28%), and its 0/−1 levels 0.13 eV too high (12%). On SiC those of a C adatom over a second-layer C, which may not be the measured centre, were 2.01 eV too high (62%). Against 46 measured levels of main-group defects in bulk crystals, placed in the middle of such stacks' channels, HSE06 gave a value for 43, and was 0.13 eV off on average (7% of the gap). That missed our marks, but beat predicting no change between like cases. Against 24 measured levels of transition metals placed likewise, HSE06 was 0.18 eV off on average (13% of the gap). That passed our check. Against 9 measured levels in insulators, which are less surely assigned, HSE06 gave a value for 7, and was 0.54 eV off on average (8% of the insulator's calculated gap), mostly too low. That missed our marks, but beat predicting no change between like cases. Against 36 measured valence offsets at insulators, HSE06 was 0.73 eV off on average (36% of their size), mostly too low. That missed our marks, but beat predicting no change between like cases. HSE06's isotropic hyperfine couplings were a median of 22% from 9 measured ones. That missed our marks, but beat predicting no change between like cases."], "members": [{"member": "6.6 Å into the amorphous In₃GaZn₂O₈ from interface 1, amorphous In₃GaZn₂O₈ under amorphous Al₂O₃ (at In29, which was bonded to six O)", "HSE06": -3.35, "HISS": -3.32, "r²SCAN": -3.22}, {"member": "3.1 Å into the amorphous In₃GaZn₂O₈ from interface 1, amorphous In₃GaZn₂O₈ under amorphous Al₂O₃ (at In39, which was bonded to four O)", "note": "In HSE06 these atoms have left their sites in the clean stack, by up to 1.6 Å: in charge 0, Al271. The energies and levels of such a charge include that rearrangement.", "HSE06": -3.65, "HISS": -3.89, "r²SCAN": -3.23}, {"member": "2.3 Å into the amorphous In₃GaZn₂O₈ from interface 1, amorphous In₃GaZn₂O₈ under amorphous Al₂O₃ (at In3, which was bonded to five O)", "note": "In charge +2 the atoms ended in different forms in HSE06 and r²SCAN, so part of their difference is one of structure. In HSE06's charge +2 the stack's own anions have bonded to each other (O138–O266), which takes two holes. A level that makes such a bond may be the stack's own, and the search reaches it beside only some defects.", "HSE06": -3.74, "HISS": -3.82, "r²SCAN": -3.55}, {"member": "0.7 Å into the amorphous In₃GaZn₂O₈ from interface 1, amorphous In₃GaZn₂O₈ under amorphous Al₂O₃ (at In12, which was bonded to five O)", "HSE06": -3.71, "HISS": -3.81, "r²SCAN": -3.46}, {"member": "0.1 Å into the amorphous Al₂O₃ from interface 1, amorphous In₃GaZn₂O₈ under amorphous Al₂O₃ (at In14, which was bonded to five O)", "note": "In HSE06's charge +2 the stack's own anions have bonded to each other (O84–O138), which takes two holes. A level that makes such a bond may be the stack's own, and the search reaches it beside only some defects.", "HSE06": -3.55, "HISS": -3.63, "r²SCAN": -3.29}], "agreement": {"margin": 0.05, "all methods": {"on_each_member's_sign": {"agree": 5, "disagree": 0}, "on_each_pair's_order": {"agree": 5, "disagree": 3, "too_close_to_tell": 2}}, "HISS against HSE06": {"on_each_member's_sign": {"agree": 5, "disagree": 0}, "on_each_pair's_order": {"agree": 7, "disagree": 2, "too_close_to_tell": 1}, "mean_difference": -0.094, "mean_absolute_difference_as_percent_of_the_mean_size": 2.9, "mean_absolute_difference_in_changes_between_members_as_percent_of_their_mean_size": 59.6}, "r²SCAN against HSE06": {"on_each_member's_sign": {"agree": 5, "disagree": 0}, "on_each_pair's_order": {"agree": 7, "disagree": 1, "too_close_to_tell": 2}, "mean_difference": 0.25, "mean_absolute_difference_as_percent_of_the_mean_size": 6.9, "mean_absolute_difference_in_changes_between_members_as_percent_of_their_mean_size": 69.1}}}, {"quantity": "the level +2/+1, in eV over the valence edge of amorphous In₃GaZn₂O₈", "methods_and_checks": ["Plane-wave PAW DFT, with waves that fade out about a cutoff of 510 eV and end at 561, the one k-point (¼, ¼, ¼) and 0.01 eV of Gaussian smearing. The meta-GGA r²SCAN and the screened hybrid HSE06 each relaxed all the atoms, at a fixed lattice. Each cell is a periodic stack of 200 to 350 atoms or so, and a charge's images are corrected for in a model of layered dielectrics. Each charge has the lowest form that a search found near that site with the charge kept at the defect. Where a level lies outside the stack's gap, one of its charges is only metastable, and may lie several eV over a form that gives its carrier to the bands. A layer's band edges are calculated apart, in the same functional on a k-mesh, and lined up by the potential at its inner atoms. They are the bulk material's, and lack a thin layer's confinement, though a monolayer's are those of the lone sheet. A crystal's have r²SCAN's shift from spin–orbit coupling, which nothing else has, and a glass's lie in the tails of its bands. Against 10 measured levels of dangling bonds at Si and SiC under SiO₂, HSE06 was 0.58 eV off on average (28% of the gap). That failed our check, as it did no better between like cases than predicting no change. On Si its +1/0 levels were on average 0.31 eV too low (28%), and its 0/−1 levels 0.13 eV too high (12%). On SiC those of a C adatom over a second-layer C, which may not be the measured centre, were 2.01 eV too high (62%). Against 46 measured levels of main-group defects in bulk crystals, placed in the middle of such stacks' channels, HSE06 gave a value for 43, and was 0.13 eV off on average (7% of the gap). That missed our marks, but beat predicting no change between like cases. Against 24 measured levels of transition metals placed likewise, HSE06 was 0.18 eV off on average (13% of the gap). That passed our check. Against 9 measured levels in insulators, which are less surely assigned, HSE06 gave a value for 7, and was 0.54 eV off on average (8% of the insulator's calculated gap), mostly too low. That missed our marks, but beat predicting no change between like cases. Against 36 measured valence offsets at insulators, HSE06 was 0.73 eV off on average (36% of their size), mostly too low. That missed our marks, but beat predicting no change between like cases. HSE06's isotropic hyperfine couplings were a median of 22% from 9 measured ones. That missed our marks, but beat predicting no change between like cases."], "members": [{"member": "2.3 Å into the amorphous In₃GaZn₂O₈ from interface 1, amorphous In₃GaZn₂O₈ under amorphous Al₂O₃ (at In3, which was bonded to five O)", "note": "In HSE06 these two charges are never the lowest together. In charge +2 the atoms ended in different forms in HSE06 and r²SCAN, so part of their difference is one of structure. In HSE06's charge +2 the stack's own anions have bonded to each other (O138–O266), which takes two holes. A level that makes such a bond may be the stack's own, and the search reaches it beside only some defects.", "HSE06": 1.16, "HISS": 1.73, "TASK": -0.21, "r²SCAN": 0.0}, {"member": "0.1 Å into the amorphous Al₂O₃ from interface 1, amorphous In₃GaZn₂O₈ under amorphous Al₂O₃ (at In14, which was bonded to five O)", "note": "In HSE06 these two charges are never the lowest together. In HSE06's charge +2 the stack's own anions have bonded to each other (O84–O138), which takes two holes. A level that makes such a bond may be the stack's own, and the search reaches it beside only some defects.", "HSE06": 1.26, "HISS": 1.81, "TASK": -0.2, "r²SCAN": 0.08}], "agreement": {"margin": 0.05, "HISS against HSE06": {"on_each_member's_sign": {"agree": 2, "disagree": 0}, "on_each_pair's_order": {"agree": 1, "disagree": 0}, "mean_difference": 0.56, "mean_absolute_difference_as_percent_of_the_mean_size": 46.3, "mean_absolute_difference_in_changes_between_members_as_percent_of_their_mean_size": 20.0}, "TASK against HSE06": {"on_each_member's_sign": {"agree": 0, "disagree": 2}, "on_each_pair's_order": {"agree": 0, "disagree": 0, "too_close_to_tell": 1}, "mean_difference": -1.42, "mean_absolute_difference_as_percent_of_the_mean_size": 116.9, "mean_absolute_difference_in_changes_between_members_as_percent_of_their_mean_size": 90.0}, "r²SCAN against HSE06": {"on_each_member's_sign": {"agree": 1, "disagree": 0, "too_close_to_tell": 1}, "on_each_pair's_order": {"agree": 1, "disagree": 0}, "mean_difference": -1.17, "mean_absolute_difference_as_percent_of_the_mean_size": 96.7, "mean_absolute_difference_in_changes_between_members_as_percent_of_their_mean_size": 20.0}}}, {"quantity": "the level +2/0, in eV over the valence edge of amorphous In₃GaZn₂O₈", "methods_and_checks": ["Plane-wave PAW DFT, with waves that fade out about a cutoff of 510 eV and end at 561, the one k-point (¼, ¼, ¼) and 0.01 eV of Gaussian smearing. The meta-GGA r²SCAN and the screened hybrid HSE06 each relaxed all the atoms, at a fixed lattice. Each cell is a periodic stack of 200 to 350 atoms or so, and a charge's images are corrected for in a model of layered dielectrics. Each charge has the lowest form that a search found near that site with the charge kept at the defect. Where a level lies outside the stack's gap, one of its charges is only metastable, and may lie several eV over a form that gives its carrier to the bands. A layer's band edges are calculated apart, in the same functional on a k-mesh, and lined up by the potential at its inner atoms. They are the bulk material's, and lack a thin layer's confinement, though a monolayer's are those of the lone sheet. A crystal's have r²SCAN's shift from spin–orbit coupling, which nothing else has, and a glass's lie in the tails of its bands. Against 10 measured levels of dangling bonds at Si and SiC under SiO₂, HSE06 was 0.58 eV off on average (28% of the gap). That failed our check, as it did no better between like cases than predicting no change. On Si its +1/0 levels were on average 0.31 eV too low (28%), and its 0/−1 levels 0.13 eV too high (12%). On SiC those of a C adatom over a second-layer C, which may not be the measured centre, were 2.01 eV too high (62%). Against 46 measured levels of main-group defects in bulk crystals, placed in the middle of such stacks' channels, HSE06 gave a value for 43, and was 0.13 eV off on average (7% of the gap). That missed our marks, but beat predicting no change between like cases. Against 24 measured levels of transition metals placed likewise, HSE06 was 0.18 eV off on average (13% of the gap). That passed our check. Against 9 measured levels in insulators, which are less surely assigned, HSE06 gave a value for 7, and was 0.54 eV off on average (8% of the insulator's calculated gap), mostly too low. That missed our marks, but beat predicting no change between like cases. Against 36 measured valence offsets at insulators, HSE06 was 0.73 eV off on average (36% of their size), mostly too low. That missed our marks, but beat predicting no change between like cases. HSE06's isotropic hyperfine couplings were a median of 22% from 9 measured ones. That missed our marks, but beat predicting no change between like cases."], "members": [{"member": "2.3 Å into the amorphous In₃GaZn₂O₈ from interface 1, amorphous In₃GaZn₂O₈ under amorphous Al₂O₃ (at In3, which was bonded to five O)", "note": "In charge +2 the atoms ended in different forms in HSE06 and r²SCAN, so part of their difference is one of structure. In HSE06's charge +2 the stack's own anions have bonded to each other (O138–O266), which takes two holes. A level that makes such a bond may be the stack's own, and the search reaches it beside only some defects.", "HSE06": 1.02, "HISS": 1.53, "TASK": -0.17, "r²SCAN": 0.07}, {"member": "0.1 Å into the amorphous Al₂O₃ from interface 1, amorphous In₃GaZn₂O₈ under amorphous Al₂O₃ (at In14, which was bonded to five O)", "note": "In HSE06's charge +2 the stack's own anions have bonded to each other (O84–O138), which takes two holes. A level that makes such a bond may be the stack's own, and the search reaches it beside only some defects.", "HSE06": 1.02, "HISS": 1.51, "TASK": -0.23, "r²SCAN": 0.05}], "agreement": {"margin": 0.05, "HISS against HSE06": {"on_each_member's_sign": {"agree": 2, "disagree": 0}, "on_each_pair's_order": {"agree": 0, "disagree": 0, "too_close_to_tell": 1}, "mean_difference": 0.5, "mean_absolute_difference_as_percent_of_the_mean_size": 49.0, "mean_absolute_difference_in_changes_between_members_as_percent_of_their_mean_size": null}, "TASK against HSE06": {"on_each_member's_sign": {"agree": 0, "disagree": 2}, "on_each_pair's_order": {"agree": 0, "disagree": 0, "too_close_to_tell": 1}, "mean_difference": -1.22, "mean_absolute_difference_as_percent_of_the_mean_size": 119.6, "mean_absolute_difference_in_changes_between_members_as_percent_of_their_mean_size": null}, "r²SCAN against HSE06": {"on_each_member's_sign": {"agree": 1, "disagree": 0, "too_close_to_tell": 1}, "on_each_pair's_order": {"agree": 0, "disagree": 0, "too_close_to_tell": 1}, "mean_difference": -0.96, "mean_absolute_difference_as_percent_of_the_mean_size": 94.1, "mean_absolute_difference_in_changes_between_members_as_percent_of_their_mean_size": null}}}, {"quantity": "the level +1/0, in eV over the valence edge of amorphous In₃GaZn₂O₈", "methods_and_checks": ["Plane-wave PAW DFT, with waves that fade out about a cutoff of 510 eV and end at 561, the one k-point (¼, ¼, ¼) and 0.01 eV of Gaussian smearing. The meta-GGA r²SCAN and the screened hybrid HSE06 each relaxed all the atoms, at a fixed lattice. Each cell is a periodic stack of 200 to 350 atoms or so, and a charge's images are corrected for in a model of layered dielectrics. Each charge has the lowest form that a search found near that site with the charge kept at the defect. Where a level lies outside the stack's gap, one of its charges is only metastable, and may lie several eV over a form that gives its carrier to the bands. A layer's band edges are calculated apart, in the same functional on a k-mesh, and lined up by the potential at its inner atoms. They are the bulk material's, and lack a thin layer's confinement, though a monolayer's are those of the lone sheet. A crystal's have r²SCAN's shift from spin–orbit coupling, which nothing else has, and a glass's lie in the tails of its bands. Against 10 measured levels of dangling bonds at Si and SiC under SiO₂, HSE06 was 0.58 eV off on average (28% of the gap). That failed our check, as it did no better between like cases than predicting no change. On Si its +1/0 levels were on average 0.31 eV too low (28%), and its 0/−1 levels 0.13 eV too high (12%). On SiC those of a C adatom over a second-layer C, which may not be the measured centre, were 2.01 eV too high (62%). Against 46 measured levels of main-group defects in bulk crystals, placed in the middle of such stacks' channels, HSE06 gave a value for 43, and was 0.13 eV off on average (7% of the gap). That missed our marks, but beat predicting no change between like cases. Against 24 measured levels of transition metals placed likewise, HSE06 was 0.18 eV off on average (13% of the gap). That passed our check. Against 9 measured levels in insulators, which are less surely assigned, HSE06 gave a value for 7, and was 0.54 eV off on average (8% of the insulator's calculated gap), mostly too low. That missed our marks, but beat predicting no change between like cases. Against 36 measured valence offsets at insulators, HSE06 was 0.73 eV off on average (36% of their size), mostly too low. That missed our marks, but beat predicting no change between like cases. HSE06's isotropic hyperfine couplings were a median of 22% from 9 measured ones. That missed our marks, but beat predicting no change between like cases."], "members": [{"member": "2.3 Å into the amorphous In₃GaZn₂O₈ from interface 1, amorphous In₃GaZn₂O₈ under amorphous Al₂O₃ (at In3, which was bonded to five O)", "note": "In HSE06 these two charges are never the lowest together. In charge +2 the atoms ended in different forms in HSE06 and r²SCAN, so part of their difference is one of structure. In HSE06's charge +2 the stack's own anions have bonded to each other (O138–O266), which takes two holes. A level that makes such a bond may be the stack's own, and the search reaches it beside only some defects.", "HSE06": 0.89, "HISS": 1.32, "TASK": -0.13, "r²SCAN": 0.14}, {"member": "0.1 Å into the amorphous Al₂O₃ from interface 1, amorphous In₃GaZn₂O₈ under amorphous Al₂O₃ (at In14, which was bonded to five O)", "note": "In HSE06 these two charges are never the lowest together. In HSE06's charge +2 the stack's own anions have bonded to each other (O84–O138), which takes two holes. A level that makes such a bond may be the stack's own, and the search reaches it beside only some defects.", "HSE06": 0.78, "HISS": 1.2, "TASK": -0.26, "r²SCAN": 0.01}], "agreement": {"margin": 0.05, "HISS against HSE06": {"on_each_member's_sign": {"agree": 2, "disagree": 0}, "on_each_pair's_order": {"agree": 1, "disagree": 0}, "mean_difference": 0.425, "mean_absolute_difference_as_percent_of_the_mean_size": 50.9, "mean_absolute_difference_in_changes_between_members_as_percent_of_their_mean_size": 9.1}, "TASK against HSE06": {"on_each_member's_sign": {"agree": 0, "disagree": 2}, "on_each_pair's_order": {"agree": 1, "disagree": 0}, "mean_difference": -1.03, "mean_absolute_difference_as_percent_of_the_mean_size": 123.4, "mean_absolute_difference_in_changes_between_members_as_percent_of_their_mean_size": 18.2}, "r²SCAN against HSE06": {"on_each_member's_sign": {"agree": 1, "disagree": 0, "too_close_to_tell": 1}, "on_each_pair's_order": {"agree": 1, "disagree": 0}, "mean_difference": -0.76, "mean_absolute_difference_as_percent_of_the_mean_size": 91.0, "mean_absolute_difference_in_changes_between_members_as_percent_of_their_mean_size": 18.2}}}, {"quantity": "the formation energy of charge +2, in eV, with atoms exchanged with their elements and the Fermi level at the valence edge of amorphous In₃GaZn₂O₈", "methods_and_checks": ["Plane-wave PAW DFT, with waves that fade out about a cutoff of 510 eV and end at 561, the one k-point (¼, ¼, ¼) and 0.01 eV of Gaussian smearing. The meta-GGA r²SCAN and the screened hybrid HSE06 each relaxed all the atoms, at a fixed lattice. Each cell is a periodic stack of 200 to 350 atoms or so, and a charge's images are corrected for in a model of layered dielectrics. Each charge has the lowest form that a search found near that site with the charge kept at the defect. Where a level lies outside the stack's gap, one of its charges is only metastable, and may lie several eV over a form that gives its carrier to the bands. A layer's band edges are calculated apart, in the same functional on a k-mesh, and lined up by the potential at its inner atoms. They are the bulk material's, and lack a thin layer's confinement, though a monolayer's are those of the lone sheet. A crystal's have r²SCAN's shift from spin–orbit coupling, which nothing else has, and a glass's lie in the tails of its bands. Against 10 measured levels of dangling bonds at Si and SiC under SiO₂, HSE06 was 0.58 eV off on average (28% of the gap). That failed our check, as it did no better between like cases than predicting no change. On Si its +1/0 levels were on average 0.31 eV too low (28%), and its 0/−1 levels 0.13 eV too high (12%). On SiC those of a C adatom over a second-layer C, which may not be the measured centre, were 2.01 eV too high (62%). Against 46 measured levels of main-group defects in bulk crystals, placed in the middle of such stacks' channels, HSE06 gave a value for 43, and was 0.13 eV off on average (7% of the gap). That missed our marks, but beat predicting no change between like cases. Against 24 measured levels of transition metals placed likewise, HSE06 was 0.18 eV off on average (13% of the gap). That passed our check. Against 9 measured levels in insulators, which are less surely assigned, HSE06 gave a value for 7, and was 0.54 eV off on average (8% of the insulator's calculated gap), mostly too low. That missed our marks, but beat predicting no change between like cases. Against 36 measured valence offsets at insulators, HSE06 was 0.73 eV off on average (36% of their size), mostly too low. That missed our marks, but beat predicting no change between like cases. HSE06's isotropic hyperfine couplings were a median of 22% from 9 measured ones. That missed our marks, but beat predicting no change between like cases."], "members": [{"member": "2.3 Å into the amorphous In₃GaZn₂O₈ from interface 1, amorphous In₃GaZn₂O₈ under amorphous Al₂O₃ (at In3, which was bonded to five O)", "note": "In charge +2 the atoms ended in different forms in HSE06 and r²SCAN, so part of their difference is one of structure. In HSE06's charge +2 the stack's own anions have bonded to each other (O138–O266), which takes two holes. A level that makes such a bond may be the stack's own, and the search reaches it beside only some defects.", "HSE06": -5.78, "HISS": -6.87, "r²SCAN": -3.69}, {"member": "0.1 Å into the amorphous Al₂O₃ from interface 1, amorphous In₃GaZn₂O₈ under amorphous Al₂O₃ (at In14, which was bonded to five O)", "note": "In HSE06's charge +2 the stack's own anions have bonded to each other (O84–O138), which takes two holes. A level that makes such a bond may be the stack's own, and the search reaches it beside only some defects.", "HSE06": -5.59, "HISS": -6.65, "r²SCAN": -3.38}], "agreement": {"margin": 0.05, "all methods": {"on_each_member's_sign": {"agree": 2, "disagree": 0}, "on_each_pair's_order": {"agree": 1, "disagree": 0}}, "HISS against HSE06": {"on_each_member's_sign": {"agree": 2, "disagree": 0}, "on_each_pair's_order": {"agree": 1, "disagree": 0}, "mean_difference": -1.08, "mean_absolute_difference_as_percent_of_the_mean_size": 18.9, "mean_absolute_difference_in_changes_between_members_as_percent_of_their_mean_size": 15.8}, "r²SCAN against HSE06": {"on_each_member's_sign": {"agree": 2, "disagree": 0}, "on_each_pair's_order": {"agree": 1, "disagree": 0}, "mean_difference": 2.15, "mean_absolute_difference_as_percent_of_the_mean_size": 37.8, "mean_absolute_difference_in_changes_between_members_as_percent_of_their_mean_size": 63.2}}}, {"quantity": "the formation energy of charge +1, in eV, with atoms exchanged with their elements and the Fermi level at the valence edge of amorphous In₃GaZn₂O₈", "methods_and_checks": ["Plane-wave PAW DFT, with waves that fade out about a cutoff of 510 eV and end at 561, the one k-point (¼, ¼, ¼) and 0.01 eV of Gaussian smearing. The meta-GGA r²SCAN and the screened hybrid HSE06 each relaxed all the atoms, at a fixed lattice. Each cell is a periodic stack of 200 to 350 atoms or so, and a charge's images are corrected for in a model of layered dielectrics. Each charge has the lowest form that a search found near that site with the charge kept at the defect. Where a level lies outside the stack's gap, one of its charges is only metastable, and may lie several eV over a form that gives its carrier to the bands. A layer's band edges are calculated apart, in the same functional on a k-mesh, and lined up by the potential at its inner atoms. They are the bulk material's, and lack a thin layer's confinement, though a monolayer's are those of the lone sheet. A crystal's have r²SCAN's shift from spin–orbit coupling, which nothing else has, and a glass's lie in the tails of its bands. Against 10 measured levels of dangling bonds at Si and SiC under SiO₂, HSE06 was 0.58 eV off on average (28% of the gap). That failed our check, as it did no better between like cases than predicting no change. On Si its +1/0 levels were on average 0.31 eV too low (28%), and its 0/−1 levels 0.13 eV too high (12%). On SiC those of a C adatom over a second-layer C, which may not be the measured centre, were 2.01 eV too high (62%). Against 46 measured levels of main-group defects in bulk crystals, placed in the middle of such stacks' channels, HSE06 gave a value for 43, and was 0.13 eV off on average (7% of the gap). That missed our marks, but beat predicting no change between like cases. Against 24 measured levels of transition metals placed likewise, HSE06 was 0.18 eV off on average (13% of the gap). That passed our check. Against 9 measured levels in insulators, which are less surely assigned, HSE06 gave a value for 7, and was 0.54 eV off on average (8% of the insulator's calculated gap), mostly too low. That missed our marks, but beat predicting no change between like cases. Against 36 measured valence offsets at insulators, HSE06 was 0.73 eV off on average (36% of their size), mostly too low. That missed our marks, but beat predicting no change between like cases. HSE06's isotropic hyperfine couplings were a median of 22% from 9 measured ones. That missed our marks, but beat predicting no change between like cases."], "members": [{"member": "2.3 Å into the amorphous In₃GaZn₂O₈ from interface 1, amorphous In₃GaZn₂O₈ under amorphous Al₂O₃ (at In3, which was bonded to five O)", "note": "In charge +2 the atoms ended in different forms in HSE06 and r²SCAN, so part of their difference is one of structure. In HSE06's charge +2 the stack's own anions have bonded to each other (O138–O266), which takes two holes. A level that makes such a bond may be the stack's own, and the search reaches it beside only some defects.", "HSE06": -4.62, "HISS": -5.14, "r²SCAN": -3.69}, {"member": "0.1 Å into the amorphous Al₂O₃ from interface 1, amorphous In₃GaZn₂O₈ under amorphous Al₂O₃ (at In14, which was bonded to five O)", "note": "In HSE06's charge +2 the stack's own anions have bonded to each other (O84–O138), which takes two holes. A level that makes such a bond may be the stack's own, and the search reaches it beside only some defects.", "HSE06": -4.33, "HISS": -4.83, "r²SCAN": -3.3}], "agreement": {"margin": 0.05, "all methods": {"on_each_member's_sign": {"agree": 2, "disagree": 0}, "on_each_pair's_order": {"agree": 1, "disagree": 0}}, "HISS against HSE06": {"on_each_member's_sign": {"agree": 2, "disagree": 0}, "on_each_pair's_order": {"agree": 1, "disagree": 0}, "mean_difference": -0.51, "mean_absolute_difference_as_percent_of_the_mean_size": 11.4, "mean_absolute_difference_in_changes_between_members_as_percent_of_their_mean_size": 6.9}, "r²SCAN against HSE06": {"on_each_member's_sign": {"agree": 2, "disagree": 0}, "on_each_pair's_order": {"agree": 1, "disagree": 0}, "mean_difference": 0.98, "mean_absolute_difference_as_percent_of_the_mean_size": 21.9, "mean_absolute_difference_in_changes_between_members_as_percent_of_their_mean_size": 34.5}}}]}